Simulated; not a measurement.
{"formula": "CaInIrO6", "space_group": "P-31c", "property": "magnetic ordering temperature, exchange couplings and magnons", "method": {"name": "r²SCAN linear response, with a classical Monte Carlo", "program": "The DFT code and UppASD 6.0.2"}, "notes": ["These values belong to the calculated collinear order, which may well not be the real one, and another order would have others.", "The spins are turned slightly, with all the electrons free to relax, and the energy is mapped on E = −Σ J e·e over pairs of unit vectors, so a positive J favours parallel spins.", "The model leaves out anisotropy, which can hold a collinear order against a small gain.", "The Curie–Weiss temperature is much rougher than an ordering temperature, and can have the wrong sign where couplings compete.", "A coupling's neighbours are the number of such pairs that an atom of its first site has, on average.", "The values leave out spin–orbit coupling.", "The remaining notes are on the crystal's structure and ground state.", "Without a U, r²SCAN can turn an insulating oxide or halide with moments into a metal.", "The magnetic orders were compared without spin–orbit coupling, which is strong on Ir, and can change which is lowest.", "r²SCAN can give a metal moments that are too large, or that the real one lacks, and can choose the wrong order."], "caution": "Some of these results are doubtful; see the notes after them.", "structure": {"cell": {"a": 5.391, "c": 9.562}, "sites": [["Ca", "2b", 0, 0, 0], ["In", "2c", "1/3", "2/3", 0.25], ["Ir", "2d", "2/3", "1/3", 0.25], ["O", "12i", 0.0361, 0.3825, 0.638]], "relaxed_in": "r²SCAN", "starting_structure": "a calculated one from the Alexandria database"}, "values": {"curie_temperature_K": null, "mean_field_temperature_K": null, "curie_weiss_temperature_K": 61, "model_keeps_the_order": false, "magnon_bandwidth_meV": null, "mean_spins_with_what_they_induce_μB": {"Ir": 1.99}, "chief_couplings": [{"pair": "Ir–Ir", "distance_Å": 5.39, "neighbours": 6, "J_meV": 3.73}, {"pair": "Ir–Ir", "distance_Å": 5.7, "neighbours": 6, "J_meV": 3.32}, {"pair": "Ir–Ir", "distance_Å": 7.85, "neighbours": 6, "J_meV": -0.99}, {"pair": "Ir–Ir", "distance_Å": 9.34, "neighbours": 6, "J_meV": -1.58}, {"pair": "Ir–Ir", "distance_Å": 9.52, "neighbours": 6, "J_meV": -0.6}, {"pair": "Ir–Ir", "distance_Å": 9.52, "neighbours": 6, "J_meV": 0.13}, {"pair": "Ir–Ir", "distance_Å": 10.78, "neighbours": 6, "J_meV": -1.91}]}, "ground_state": {"method": "r²SCAN", "program": "dft", "energy_above_hull_meV_per_atom": 120, "magnetic_order": "ferromagnetic"}, "notes_on_the_results": {"notes": ["An oxide or a halide without a gap is often a false metal, whose couplings can be far from the real crystal's.", "In this calculation it is a metal. The moment on O (0.14 μB) counts as induced, and not as a spin. Induced moments are by Hirshfeld's partitioning.", "All of one atom's couplings add up to: Ir +15.6 meV. The model fades them out between 12 and 24 Å, and each sum is of the faded ones, though the chief couplings are given whole.", "Cooled in UppASD, the model ends in a spiral with a period of about 20 Å, 6.4 meV per spin below this order. That gain is 45.1% of the cooled state's energy. In that state the Ir–Ir pairs at 5.39 Å that are parallel in this order have a mean cosine of +0.39, and the Ir–Ir pairs at 10.78 Å that are parallel in this order have a mean cosine of −0.41.", "In a classical Monte Carlo (UppASD) the cooled state orders at 57 K, against 109 K in mean field. Since that state isn't the collinear order that was calculated, neither of its temperatures is given as a value. Couplings from small turns may not hold so far from the calculated order, so they suggest only that turning some spins would lower it.", "The response is on a k-mesh of 486 points, with a smearing of 0.1 eV.", "A metal's distant couplings converge slowly. In our test on 142 metals of up to 16 atoms, by the force theorem, a k-mesh 1.5 times as fine, with the couplings faded out by 36 Å, changed the mean-field temperature by a median 1%. It changed those stiffnesses and magnon speeds that we would give as values by a median 3%, and one in ten by over 14%, and it reversed the order's stability against small turns in 9 of the metals.", "The remaining notes are on the crystal's structure and ground state.", "The Ir ions lie on a symmetry axis and, by a rough count from the net moment, may have their d level partly filled. Uniform strains that split it led to no clearly lower state, but no run started from a Jahn–Teller distortion that alternates from ion to ion. So r²SCAN could have missed a gap that needs such a distortion, or an order of the orbitals or charges."]}, "run_times": {"this_property": ["r²SCAN single point (18 atoms, 75 k-points, spin-polarised, light settings): 11 s on 4 vCPUs (AMD EPYC).", "r²SCAN single point with exchange couplings (18 atoms, 486 k-points, spin-polarised): 11 min on 8 vCPUs (Intel Xeon).", "UppASD, classical Heisenberg Monte Carlo temperature scan with the model's ground state (2 spins and 490 couplings per cell, supercells of some thousands of spins): 6.9 min on 2 vCPUs (AMD EPYC).", "Together these used 1.7 vCPU-hours."]}}